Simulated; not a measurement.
{"formula": "Ta5GeSi2", "space_group": "I4/mcm", "property": "Bader charges", "method": {"name": "r²SCAN, with Bader's analysis of the density", "program": "our DFT code", "known_error": "In our tests on over 100 crystals, our DFT code's and VASP's mean charges of an element differed by 0.01 e in the median, and by about 0.3 e at most, in perchlorates, where our DFT code's match a calculation with all the electrons."}, "notes": ["A Bader charge is not an oxidation state: in a salt it's usually smaller, and in an alloy it also counts how the atoms share the space.", "Our own script averages the atoms' charges, and gives any maximum of the density on a bond between two like atoms of a non-metal or metalloid to those atoms.", "Electrons between the atoms, as in an electride, count as an atom's unless the density has a maximum there.", "The values leave out spin–orbit coupling."], "structure": {"cell": {"a": 6.562, "c": 11.891}, "sites": [["Ta", "4c", 0, 0, 0], ["Ta", "16l", 0.1637, 0.6637, 0.1487], ["Ge", "4a", 0, 0, 0.25], ["Si", "8h", 0.3697, 0.8697, 0]], "relaxed_in": "r²SCAN", "starting_structure": "a calculated one, made by putting other elements into a structure from the Materials Project or the Crystallography Open Database and relaxing it with the learned potential PET-OMat"}, "values": {"mean_charges_e": {"Ta": 0.77, "Ge": -1.32, "Si": -1.26}, "mean_basin_volumes_Å3": {"Ta": 15.5, "Ge": 18.6, "Si": 15.9}}, "ground_state": {"method": "r²SCAN", "program": "our DFT code", "energy_above_hull_meV_per_atom": 0, "magnetic_order": "none"}, "run_times": {"this_property": ["Our DFT code, r²SCAN single point with Bader charges (16 atoms, 432 k-points): 19 s on 16 vCPUs (AMD EPYC)."]}}